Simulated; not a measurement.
{"formula": "Gd3CCl3", "space_group": "I4_132", "property": "magnetic ground state among collinear orders", "method": {"name": "r²SCAN", "program": "dft", "known_error": "On compounds whose moments are Gd's in our tests, it told rightly whether a magnet has a net moment or is an antiferromagnet in 74 of 88, and gave a net moment to 14 of the 68 antiferromagnets. Its competing phases and elements may have used any of our builds. Put on one zero, their energies agreed within 0.13 meV per atom in nine of ten, but about one magnetic run in fifty ended in another state."}, "notes": ["The moments are spins alone, and a site's is that within a sphere whose radius is about 0.4 of its atom's shortest bond.", "The polarisation is averaged over about 0.1 eV.", "Without a U, r²SCAN can turn an insulating oxide or halide with moments into a metal.", "r²SCAN can choose the wrong magnetic order in a metal."], "caution": "Some of these results are doubtful; see the notes after them.", "structure": {"cell": {"a": 10.79}, "sites": [["Gd", "24g", 0.125, 0.1073, 0.3573], ["C", "8a", 0.125, 0.125, 0.125], ["Cl", "24h", 0.125, 0.3823, 0.8677]], "relaxed_in": "r²SCAN", "starting_structure": "a measured one from the Crystallography Open Database"}, "values": {"magnetic_order": "ferrimagnetic", "kind_of_order_is_decided_in_this_method": true, "net_moment_μB_per_formula_unit": 0.09, "magnetisation_T": 0.007, "site_moments_μB": {"Gd": [7.05, 7.01, -7.01], "C": [0.28, -0.11]}, "spin_polarisation_at_fermi_level_percent": 35, "list_of_orders": [{"order": "the ground state's order (spins opposed in none of the Gd–Gd pairs at 3.27 Å, half at 3.56 Å, all at 4.10 Å and half at 5.79 Å)", "energy_meV_per_magnetic_atom": -27}, {"order": "spins opposed in 1/6 of the Gd–Gd pairs at 3.27 Å, 1/3 at 3.56 Å, 5/6 at 4.10 Å and 2/3 at 5.79 Å", "energy_meV_per_magnetic_atom": -21}, {"order": "spins opposed in none of the Gd–Gd pairs at 3.27 Å, half at 3.56 Å, 2/3 at 4.10 Å and half at 5.79 Å", "energy_meV_per_magnetic_atom": -21}, {"order": "spins opposed in 1/6 of the Gd–Gd pairs at 3.27 Å, 2/3 at 3.56 Å, 5/6 at 4.10 Å and 1/3 at 5.79 Å", "energy_meV_per_magnetic_atom": -19.0}, {"order": "parallel spins", "energy_meV_per_magnetic_atom": 0}, {"order": "spins opposed in all of the Gd–Gd pairs at 3.27 Å, all at 3.56 Å, all at 4.10 Å and all at 5.79 Å", "energy_meV_per_magnetic_atom": 4.2}]}, "ground_state": {"method": "r²SCAN", "program": "dft", "energy_above_hull_meV_per_atom": 0}, "notes_on_the_results": {"notes": ["By their coarse meshes of k-points, the list's energies can be several meV off.", "Learned potentials relaxed some other structures of this formula and put them higher, and DFT didn't calculate them, so one may still be lower.", "Its opposed Gd moments are equal, as in an antiferromagnet, and it counts as ferrimagnetic only because the cell that was calculated lacks the symmetry that relates their sites in the structure that is given. Spins are parallel out to 3.27 Å, and opposed in half of the Gd–Gd pairs at 3.56 Å and in half at 3.69 Å. The pairs that Cl bridges at over 140° are Gd–Cl–Gd at 5.78 Å (170°), half opposed.", "This is the lowest state found from 30 collinear starts. The list's distances and energies, per Gd, are from rougher runs with fewer k-points, on the structure relaxed from parallel spins. With the two compared states relaxed and with the full k-points, this state lies 29 meV per Gd below parallel spins. The list leaves out further states, from −18.4 up.", "In its magnetic order, a distortion shifts atoms by up to 0.03 Å, which is averaged out in the structure that is given."]}}